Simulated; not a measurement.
{"formula": "AgMg2InTe4", "space_group": "I-42m", "property": "point defect", "of": {"defect": "Ag vacancy"}, "method": {"name": "DD-RSH-CAM supercell at one k-point, with the atoms held where r²SCAN+rVV10 left them after a search in PBEsol, and corrected for its size", "program": "VASP 6.6.1, with our DFT code for the band gap and the permittivities, and pydefect 0.10.1 for the correction", "known_error": "This sort of defect wasn't checked systematically, but donors' levels deeper than 0.1 eV were 0.4 eV from measured ones on average, and anion vacancies' 0.2 eV."}, "notes": ["Charges from +1 to −1 were calculated, in a supercell of 48 atoms whose images lie 12.1 Å apart. There, at one mean-value k-point, away from Γ, VASP relaxed eight defect structures with PBEsol, and then, with r²SCAN+rVV10, the best at each charge that the defect held. A relaxation stops, often at its first step in the second functional, once it is predicted to gain under 4 meV more in the first or 8 meV in the second, and that gain is counted. One that runs out of steps may have up to 50 meV left. The size correction (after Kumagai and Oba) uses a static permittivity of 8.8 to 9.1 by axis.", "The remaining notes are on the crystal's structure and ground state.", "r²SCAN+rVV10 puts Cu's and Ag's filled d levels too high, so such a compound's gap is typically 0.6 to 1.1 eV too narrow, and can close.", "With spin–orbit coupling a gap in r²SCAN+rVV10 is usually too narrow, so it needn't be nearer the real one than the gap without."], "caution": "Some of these results are doubtful; see the notes after them.", "structure": {"cell": {"a": 6.484, "c": 12.718}, "sites": [["Ag", "2a", 0, 0, 0], ["Mg", "4d", 0, 0.5, 0.25], ["In", "2b", 0, 0, 0.5], ["Te", "8i", 0.2496, 0.2496, 0.1259]], "relaxed_in": "r²SCAN+rVV10", "starting_structure": "a calculated one from the Alexandria database"}, "values": {"stable_charges": null, "transition_levels": null}, "ground_state": {"method": "r²SCAN+rVV10", "program": "our DFT code", "energy_above_hull_meV_per_atom": 9, "magnetic_order": "none"}, "notes_on_the_results": {"notes": ["VASP then ran DD-RSH-CAM on two of the defect's structures and on the perfect cell, with the atoms held. Those are the states that were stable in r²SCAN or might become so, and the hybrid hasn't tested any other charge. The valence-band top is the perfect cell's highest level, moved by r²SCAN's step from its k-point to the true top, and the gap of 2.5 eV is DD-RSH-CAM's by our DFT code. These values leave out spin–orbit coupling, which narrows the ground state's gap by 0.22 eV. DD-RSH-CAM's share of exact exchange falls from 100% at short range to 15% at long range, which is the inverse of the crystal's electronic permittivity, and is half way between at 0.4 Å.", "Its levels in DD-RSH-CAM aren't settled, since at a charge of 0 a carrier has a wide orbital, which in so small a cell gains up to 0.2 eV too much by exchange with itself.", "Counting from the valence-band top, the study from r²SCAN+rVV10's energies, in HSE06's gap of 2.1 eV, has (0/−1) at 0.23 eV. That puts (0/−1) 1.82 eV below HSE06's conduction-band bottom. That study's energy at a charge of 0 isn't plain r²SCAN's, whose self-interaction tends to spread a carrier. The trapped hole's energy is taken from its orbital, as calculated in the same structure without that carrier.", "These further numbers aren't settled. By DD-RSH-CAM's own states, at 0 and −1, (0/−1) lies 0.28 eV above the valence-band top. The energy of so spread a hole depends on the cell. At its one k-point, the perfect crystal's highest filled level lies 0.07 eV below the valence-band top, and the hole gains up to 0.23 eV by exchange with itself."]}, "run_times": {"this_property": ["Our DFT code, r²SCAN DFPT permittivity and Born charges with their ground state (8 atoms, 75 k-points, 7×7×7 k-mesh for the density and further k-points of its own for the field's response): 47 s on 16 vCPUs (AMD EPYC).", "Our DFT code, RPA@r²SCAN dielectric matrix at one q-point with its ground state (8 atoms, 4 k-points, 1,115 empty bands, 150 eV screening cutoff): 26 s on 16 vCPUs (AMD EPYC).", "Our DFT code, DD-RSH-CAM single point (8 atoms, 32 k-points): 41 s on 16 vCPUs (AMD EPYC).", "Our DFT code, DD-RSH-CAM's screened stand-in single point with band energies (8 atoms, 32 k-points, bands at 1 k-point): 56 s on 16 vCPUs (AMD EPYC).", "Our DFT code, r²SCAN single point, 2 runs (8 atoms): 8 s (32 k-points) and 9 s (147 k-points) on 4 vCPUs.", "Our DFT code, r²SCAN single point with band energies, 3 runs (8 atoms): from 5 s (32 k-points, bands at 3 k-points) to 9 s (32 k-points, bands at 39 k-points) on 4 vCPUs, summing to 22 s.", "Our DFT code, HSE06 single point with band energies (8 atoms, 32 k-points, bands at 1 k-point): 38 s on 16 vCPUs (AMD EPYC).", "Our DFT code, r²SCAN DFPT Γ-point phonons, permittivity and Born charges with their ground state (8 atoms, 75 k-points, 7×7×7 k-mesh for the density and further k-points of its own for the field's response): 67 s on 16 vCPUs (AMD EPYC).", "pydefect, finite-size charge corrections, 11 runs: 1 to 3 s each on 4 vCPUs, summing to 23 s.", "Its runs, timed or not, include those on the perfect crystal, and the semilocal search for the defect's structures."]}}